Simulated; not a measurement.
{"formula": "Zr4SiTe2", "space_group": "I4/mcm", "property": "electric field gradients and quadrupole couplings", "method": {"name": "r²SCAN", "program": "dft", "known_error": "In our tests on 74 crystals, 83 quadrupole couplings of various elements lay typically 10% from the measured ones, and within 25% four times in five, though small ones can be far off."}, "notes": ["The gradients are for atoms at rest. Vzz is the tensor's principal value of largest size. A coupling is the size of eQVzz/h, for the isotope's tabulated quadrupole moment Q (Stone, IAEA, INDC(NDS)-0833, 2021).", "Spin–orbit coupling is left out, which can move the gradients at and beside Te. In our tests it moved some heavy elements' by next to nothing, and Bi's in Bi₂Se₃ by over half."], "caution": "Some of these results are doubtful; see the notes after them.", "values": {"sites": {"Zr": {"Vzz_1e21_V_per_m2": 4.6, "asymmetry": 0.68, "Vzz_axis": "at right angles to c (towards a neighbouring Te)", "isotope": "91Zr", "quadrupole_coupling_size_MHz": 19.6, "highest_NQR_line_MHz": 5.46}, "Si": {"Vzz_1e21_V_per_m2": 4.13, "asymmetry": 0.0}, "Te": {"Vzz_1e21_V_per_m2": -11.8, "asymmetry": 0.13}}}, "structure": {"cell": {"a": 10.975, "c": 5.214}, "sites": [["Zr", "16k", 0.083, 0.2018, 0], ["Si", "4a", 0, 0, 0.25], ["Te", "8h", 0.1462, 0.6462, 0]], "relaxed_in": "r²SCAN", "starting_structure": "a calculated one, made by putting other elements into a structure from the Materials Project or the Crystallography Open Database and relaxing it with the learned potential PET-OMat"}, "ground_state": {"method": "r²SCAN", "program": "dft", "energy_above_hull_meV_per_atom": 33, "magnetic_order": "none"}, "notes_on_the_results": {"notes": ["At Si and Te, a coarser mesh of k-points may change the gradient by up to a quarter, or by 0.04 × 10²¹ V/m² where it is small."]}, "run_times": {"this_property": ["r²SCAN single point with electric field gradients (14 atoms, 648 k-points): 14 s on 16 vCPUs (AMD EPYC).", "r²SCAN single point with electric field gradients (14 atoms, 320 k-points): 26 s on 4 vCPUs (AMD EPYC).", "Together these used 5.5 vCPU-minutes."]}}